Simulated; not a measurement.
{"formula": "Sr6SeS5", "space_group": "C2/m", "property": "Seebeck coefficient against doping and temperature", "of": {"carriers": "electrons"}, "method": {"name": "Boltzmann equation at a constant relaxation time, on r²SCAN's bands with spin–orbit coupling and without rVV10", "program": "The DFT code and BoltzTraP2 26.3.1", "known_error": "In our only tests with gaps over 1 eV in r²SCAN, on three oxides and TiCoSb, whose gaps reach 2.2 eV, it fell short of all 14 measured coefficients, typically by a third."}, "notes": ["BoltzTraP2 interpolated the bands from 393 k-points that symmetry leaves distinct, and misses further points near the edges by about 2 meV.", "Each mass is that of one parabolic band with as many electrons and the same conductivity or Seebeck coefficient.", "The values without an axis are for grains of all orientations side by side. In so low a symmetry the axes are the conductivity's principal ones, which are found anew at each doping and temperature.", "While one sign of carrier conducts, the coefficient depends on how the relaxation time changes with energy, and not on its length. The second set of values has scattering in proportion to the density of states, which in doped crystals missed measurements by more, nearly always falling short, and sometimes had the wrong sign.", "The highest power factor is sought among the dopings of 10¹⁷ to 10²¹ per cm³ that give the coefficient the carriers' own sign, and leave the Fermi level within 0.5 eV of the gap.", "Doping only moves the Fermi level in the static crystal's bands, which is crude at 10²¹ per cm³. Phonon drag and polarons are left out, and whether the crystal can be so doped or so heated isn't calculated.", "The remaining notes are on the crystal's structure and ground state.", "The gap in r²SCAN+rVV10 is typically 20 to 30% too narrow, by our tests."], "values": {"net_doping_per_cm3": [1e+18, 1e+19, 1e+20, 1e+21], "seebeck_coefficient_microvolt_per_K": {"300 K": [-496, -300, -125, -30], "600 K": [-586, -388, -199, -57], "900 K": [-637, -439, -246, -84]}, "seebeck_coefficient_with_scattering_by_density_of_states_microvolt_per_K": {"300 K": [-447, -254, -92, -17], "600 K": [-539, -342, -158, -35], "900 K": [-591, -393, -202, -54]}, "seebeck_coefficient_by_axis_microvolt_per_K": {"best conducting": {"300 K": [-496, -300, -125, -29], "600 K": [-587, -389, -200, -59], "900 K": [-639, -441, -247, -91]}, "second": {"300 K": [-496, -300, -125, -31], "600 K": [-586, -389, -199, -58], "900 K": [-639, -441, -248, -79]}, "third": {"300 K": [-496, -300, -125, -28], "600 K": [-584, -386, -196, -55], "900 K": [-634, -436, -242, -83]}}, "conductivity_over_relaxation_time_1e18_per_ohm_m_s": {"300 K": [0.067, 0.67, 6.7, 61], "600 K": [0.066, 0.66, 6.5, 60], "900 K": [0.064, 0.64, 6.4, 58]}, "conductivity_over_relaxation_time_by_axis_1e18_per_ohm_m_s": {"best conducting": {"300 K": [0.068, 0.68, 6.7, 65], "600 K": [0.066, 0.66, 6.6, 63], "900 K": [0.065, 0.65, 6.5, 62]}, "second": {"300 K": [0.067, 0.67, 6.7, 62], "600 K": [0.066, 0.66, 6.5, 61], "900 K": [0.065, 0.65, 6.4, 59]}, "third": {"300 K": [0.067, 0.67, 6.6, 55], "600 K": [0.065, 0.65, 6.5, 55], "900 K": [0.063, 0.63, 6.2, 54]}}, "fermi_level_above_the_conduction_band_bottom_eV": {"300 K": [-0.08, -0.02, 0.07, 0.34], "600 K": [-0.22, -0.1, 0.04, 0.33], "900 K": [-0.38, -0.2, -0.01, 0.33]}, "conductivity_mass_in_electron_masses": {"300 K": [0.42, 0.42, 0.42, 0.47], "600 K": [0.43, 0.43, 0.43, 0.47], "900 K": [0.44, 0.44, 0.44, 0.48]}, "seebeck_mass_in_electron_masses": {"300 K": [1.0, 1.0, 1.0, 0.98], "600 K": [1.0, 1.0, 1.0, 0.97], "900 K": [1.0, 1.0, 1.0, 0.98]}, "highest_power_factor_over_relaxation_time_1e10_W_per_m_K2_s": {"300 K": 10, "600 K": 28, "900 K": 49}, "doping_at_that_power_factor_per_cm3": {"300 K": 9e+19, "600 K": 2e+20, "900 K": 4e+20}, "seebeck_coefficient_at_that_power_factor_microvolt_per_K": {"300 K": -132, "600 K": -137, "900 K": -143}, "gap_of_these_bands_eV": 2.77}, "structure": {"cell": {"a": 7.416, "b": 12.844, "c": 7.414, "beta": 109.48}, "sites": [["Sr", "4i", 0.2543, 0, 0.7466], ["Sr", "8j", 0.2464, 0.3306, 0.7477], ["Se", "2a", 0, 0, 0], ["S", "2d", 0, 0.5, 0.5], ["S", "4g", 0, 0.3333, 0], ["S", "4h", 0, 0.1659, 0.5]], "relaxed_in": "r²SCAN+rVV10", "starting_structure": "a calculated one from the Alexandria database"}, "ground_state": {"method": "r²SCAN+rVV10", "program": "dft", "energy_above_hull_meV_per_atom": 4, "magnetic_order": "none"}, "notes_on_the_results": {"notes": ["The bands have a gap of 2.77 eV, against a gap of 2.83 eV without spin–orbit coupling.", "Within 0.3 eV of their bottom, the conduction bands have minima at the zone-boundary point k = (0.5, 0.5, −0.5) (2 valleys) and at the zone-boundary point k = (0, 1, 0) (one valley). Here k is in the reciprocal axes of the conventional cell. Valleys with a barrier of under 15 meV between them count as one."]}, "run_times": {"this_property": ["r²SCAN single point, 2 runs (12 atoms): 9 s (3×3×3 k-mesh) and 21 s (5×5×5 k-mesh) on 4 vCPUs (AMD EPYC).", "r²SCAN single point with band energies (12 atoms, 3×3×3 k-mesh, bands at 77 k-points): 9 s on 16 vCPUs (AMD EPYC).", "r²SCAN single point with band energies, 2 runs (12 atoms, 3×3×3 k-mesh): 11 s (bands at 17 k-points) and 13 s (bands at 18 k-points) on 4 vCPUs (AMD EPYC).", "r²SCAN+SOC single point with band energies, 3 runs (12 atoms, 3×3×3 k-mesh): from 31 s (bands at 207 k-points) to 38 s (bands at 39 k-points) on 16 vCPUs, summing to 1.8 min.", "BoltzTraP2, band interpolation and Boltzmann transport (12 atoms, 15 bands, 393 irreducible k-points): 6 s on 4 vCPUs (AMD EPYC).", "BoltzTraP2, band interpolation and search for valleys (12 atoms, 15 bands, 393 irreducible k-points): 3 s on 4 vCPUs (AMD EPYC).", "Together these used 35 vCPU-minutes."]}}